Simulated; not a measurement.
{"formula": "CoV2Se4", "space_group": "C2/m", "property": "surface energy and band edges", "of": {"face": "(2 0 -1)", "termination": "Se, with VSe at 0.42 Å beneath it as cut"}, "method": {"name": "r²SCAN on a slab, with HSE06 for the band edges that are marked so", "program": "dft", "known_error": "Magnets with a gap are untested, and on ten faces of other crystals ionisation energies were on average 0.8 eV too low in r²SCAN and 0.4 eV off in HSE06, and up to 1.7 and 1.1 too low."}, "notes": ["The slab was started in the crystal's magnetic order, and no other was tried at the face.", "The moments are sizes, for each element's outermost atoms, however deep those lie. Each is within a sphere whose radius is about 0.4 of its atom's shortest bond, so a change in that bond at the face changes the value by that alone.", "The cut breaks 8.2 V–Se (2.66 Å) bonds per nm², for the two new faces together.", "The slab's atoms weren't shaken in DFT, so any distortion that orders the orbitals at the face may have been missed. In our tests with a U on six faces whose ions have a choice of orbitals, shaking lowered two surface energies, by 12 and 23%.", "The slab is bare and stoichiometric. A learned potential (PET-OMat) chose its cut and starting positions, from which r²SCAN relaxed it, with its middle held. A reconstruction may have been missed.", "The remaining notes are on the crystal's structure and ground state.", "r²SCAN's large moments can open a gap in a chalcogenide or pnictide of Fe, Co or Ni that is really a metal, as FeSe is, though a real gap may also be over twice as wide.", "r²SCAN can choose the wrong magnetic order, or give one to a crystal that really has none."], "caution": "Some of these results are doubtful; see the notes after them.", "values": {"surface_energy_J_per_m2": 0.36, "ionisation_energy_eV": 5.15, "electron_affinity_eV": 5.03, "ionisation_energy_hse06_eV": 5.57, "electron_affinity_hse06_eV": 4.62, "gap_at_face_eV": 0.12, "tensile_surface_stress_averaged_over_directions_N_per_m": 1.1, "outer_atoms_move_out_from_slab_middle_A": {"Se": 0.07}, "moment_within_spheres_of_topmost_atoms_μB": {"V": 1.49, "Co": 2.28}, "their_moment_within_spheres_in_the_crystal_μB": {"V": 1.72, "Co": 2.27}}, "structure": {"cell": {"a": 13.133, "b": 3.644, "c": 6.221, "beta": 117.33}, "sites": [["Co", "2a", 0, 0, 0], ["V", "4i", 0.2549, 0, 0.2926], ["Se", "4i", 0.115, 0, 0.4517], ["Se", "4i", 0.3645, 0, 0.0247]], "relaxed_in": "r²SCAN", "starting_structure": "a calculated one from the Materials Project", "slab": {"atoms": 28, "thickness_A": 21.8, "surface_cell": {"a": 3.64, "b": 6.9, "gamma": 105.3}}}, "ground_state": {"method": "r²SCAN", "program": "dft", "energy_above_hull_meV_per_atom": 19, "magnetic_order": "antiferromagnetic", "kind_of_order_is_decided_in_this_method": false}, "notes_on_the_results": {"notes": ["In HSE06 the crystal and the slab may have their open shells in different states, so its band edges are less sure.", "The remaining notes are on the crystal's structure and ground state.", "The magnetic order is undecided, since the lowest states are too close to rank with confidence."]}, "run_times": {"this_property": ["The learned potential PET-OMat, first guess at the structure, which DFT may not use (14 atoms): 9 s on 4 vCPUs (AMD EPYC).", "The learned potential PET-OMat, screening and relaxations of candidate slabs, 4 runs: from 39 s (at most 130 atoms, 1 face) to 3.0 min (at most 96 atoms, 14 faces) on 16 vCPUs, summing to 8.0 min.", "r²SCAN relaxation in a fixed cell, 8 runs (spin-polarised, cell with vacuum): from 32 s (14 atoms, 28 k-points, 6 steps) to 10 min (84 atoms, 20 k-points, 5 steps) on 16 vCPUs (AMD EPYC), summing to 31 min.", "r²SCAN single point, 12 runs (spin-polarised): from 29 s (14 atoms, 64 k-points, cell with vacuum) to 12 min (84 atoms, 45 k-points, cell with vacuum) on 16 vCPUs (AMD EPYC), summing to 35 min.", "r²SCAN single point (14 atoms, 15 k-points, spin-polarised, cell with vacuum): 45 s on 4 vCPUs (AMD EPYC).", "r²SCAN single point with band energies, 3 runs (spin-polarised): from 16 s (14 atoms, 100 k-points, bands at 1 k-point) to 5.1 min (42 atoms, 75 k-points, bands at 21 k-points, cell with vacuum) on 16 vCPUs (AMD EPYC), summing to 7.7 min.", "r²SCAN single point with band energies (14 atoms, 36 k-points, bands at 1 k-point, spin-polarised): 27 s on 4 vCPUs (AMD EPYC).", "HSE06 single point with band energies, 2 runs (14 atoms, 36 k-points, bands at 6 k-points, spin-polarised): 85 s to 2.3 min each on 16 vCPUs (AMD EPYC).", "PBEsol+U single point, 6 runs (14 atoms, 15 k-points, spin-polarised): 10 to 22 s each on 4 vCPUs (AMD EPYC), summing to 94 s.", "PBEsol+U search for the lowest filling of the orbitals (14 atoms, 15 k-points, spin-polarised, light settings): 3.5 min on 4 vCPUs (AMD EPYC).", "HSE06 single point, 2 runs (spin-polarised, cell with vacuum): 3.2 min (14 atoms, 15 k-points) and 30 min (28 atoms, 12 k-points) on 16 vCPUs (AMD EPYC).", "HSE06 single point (56 atoms, 6 k-points, spin-polarised, cell with vacuum): 20 min on 32 vCPUs (AMD EPYC).", "Together these used 43 vCPU-hours.", "These runs were for 3 cuts of its faces together."]}}